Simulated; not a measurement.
{"formula": "TiGeO4", "space_group": "Cmmm", "property": "point defect", "of": {"defect": "Nd on Ti's site"}, "method": {"name": "r²SCAN supercell at one k-point, searched from several starting structures in PBEsol, corrected for its size, and set against HSE06's band edges, with the 4f electrons of Nd held in the core, as many as Nd³⁺ has", "program": "VASP 6.6.1, with our DFT code for the band edges and the permittivity, and pydefect 0.10.1 for the correction", "known_error": "This sort of defect wasn't checked systematically, but donors' levels deeper than 0.1 eV were 0.4 eV from measured ones on average, and anion vacancies' 0.6 eV; any level at which the 4f shell of Nd gains or loses an electron is missing, and so is any charge that needs one; formation energies were 0.5 eV off for Schottky and Frenkel pairs, nearly all in halides, and a like calculation of neutral oxygen vacancies was 0.8 eV off."}, "notes": ["Charges from +1 to −1 were calculated, in a supercell of 78 atoms whose images lie 9.5 Å apart. There, at one mean-value k-point, away from Γ, VASP relaxed ten defect structures with PBEsol, and then, with r²SCAN, the best at each charge that the defect held. A relaxation stops, often at its first step in the second functional, once it is predicted to gain under 4 meV more in the first or 8 meV in the second, and that gain is counted. One that runs out of steps may have up to 50 meV left. The size correction (after Kumagai and Oba) uses a static permittivity of 23 to 109 by axis.", "The 4f electrons of Nd are held in the core, so any band edge, level or trapping that they would bring is left out.", "O₂ is taken as no richer than at 1000 K and 1 bar, and all else is at 0 K.", "The remaining notes are on the crystal's structure and ground state.", "The gap in r²SCAN is typically 20 to 30% too narrow, by our tests."], "caution": "Some of these results are doubtful; see the notes after them.", "structure": {"cell": {"a": 6.384, "b": 6.42, "c": 2.894}, "sites": [["Ti", "2a", 0, 0, 0], ["Ge", "2c", 0.5, 0, 0.5], ["O", "4h", 0.2002, 0, 0.5], ["O", "4i", 0, 0.3098, 0]], "relaxed_in": "r²SCAN", "starting_structure": "a calculated one, made by putting other elements into a structure from the Materials Project or the Crystallography Open Database and relaxing it with the learned potential PET-OMat"}, "values": {"host_band_gap_eV": 2.9, "stable_charges": [1, -1], "transition_levels": [{"charges": "+1/-1", "above_valence_band_eV": 0.53, "below_conduction_band_eV": 2.36}], "formation_energy_with_fermi_level_at_valence_band_top_eV": {"+1": 4.41, "-1": 5.48}, "formation_energy_with_fermi_level_in_mid_gap_eV": 4.03, "growth_for_these_energies": {"favours_the_defect": "most", "chemical_potentials_from_elements_at_0_K_eV": {"Nd": -8.21, "Ti": -7.78}, "in_equilibrium_with": ["the phases into which the crystal would decompose, in its place", "O₂ gas at 1000 K and 1 bar", "solid TiO₂ from the Materials Project", "solid Nd₂Ti₄O₁₁ from the Materials Project"]}}, "ground_state": {"method": "r²SCAN", "program": "our DFT code", "energy_above_hull_meV_per_atom": 15, "magnetic_order": "none"}, "notes_on_the_results": {"notes": ["Aligned by the mean electrostatic potential, HSE06's valence-band top lies 0.77 eV below r²SCAN's, and its conduction-band bottom 0.44 eV above r²SCAN's, whose gap is 1.68 eV with the supercell's settings. Unless it is said below, a deep level stays put while those edges move, so its depth changes by that edge's shift.", "The level (+1/−1) takes more than one electron at once (negative U), and there the charge 0 lies 0.12 eV higher with its hole self-trapped (and its self-interaction taken out).", "At a charge of −1, it has 6 O at 2.16 to 2.36 Å, where Ti had 6 O at 1.93 to 1.99 Å, and lies 0.4 Å off the site. At a charge of +1, it has 6 O at 2.17 to 2.44 Å, where Ti had 6 O at 1.93 to 1.99 Å, and lies 0.6 Å off the site, and one O atom has moved 1.0 Å away from the defect's site, and two O have formed a bond of 1.49 Å.", "These energies put the crystal 15 meV per atom above its competing phases of other formulas, which is within the functional's error, so it is taken as level with them, which narrows the chemical potentials' range or fixes them.", "The following capture's numbers are only for information, and aren't settled, since one of its two states is never stable. At a charge of 0 the defect can capture an electron from the conduction-band bottom, which frees 2.48 eV. The atoms then move, by 2.1 amu^½ Å in mass-weighted distance, and give 1.12 eV to phonons, so the emission peaks at 1.37 eV. Of that relaxation, 0.33 eV is the correction for the cell's size, mostly for the ions' polarisation beyond it. The motion and its forces are only those within the cell. By the forces that set off that motion, the phonons' mean energy is 66 meV, and so the Huang–Rhys factor is 17. That makes the band 0.64 eV wide at half its height in the cold, and 0.69 eV at 300 K. The two states' parabolas cross 0.42 eV up, which is the classical barrier to capture without light. Any error in HSE06's gap passes into these energies. This capture is at the level (0/−1), 0.41 eV above the valence-band top and 2.48 eV below the conduction-band bottom. That isn't among the levels above, since the state at a charge of 0 misses being stable by 0.12 eV where it comes nearest. In that state the hole traps itself. It is shared by two O, which close from 2.47 to 2.23 Å and hold 54% and 22% of its orbital.", "With the Fermi level at the valence-band top, the formation energy is 5.07 eV at a charge of 0. By these runs that charge is never stable.", "The level (+1/−1) lies inside r²SCAN's own valence band, and would leave the gap if it moved with that edge to HSE06's. This Nd has no valence electron left to give once the defect's charge is −1, so at +1 the further holes are on the host's atoms. Only the nearest neighbours are listed, so longer bonds may be left out. In such a compound of Ti, HSE06's gap may be too wide as well as too narrow, and the levels' depths err with it. The edges' error also passes into the formation energies of charged states, and of those with a shallow or localised carrier."]}, "run_times": {"this_property": ["Our DFT code, r²SCAN single point (6 atoms, 144 k-points): 5 s on 4 vCPUs (Intel Xeon 6975P-C).", "Our DFT code, HSE06 single point with band energies (6 atoms, 200 k-points, bands at 1 k-point): 20 s on 16 vCPUs (Intel Xeon).", "Our DFT code, r²SCAN single point with band energies (6 atoms, 432 k-points, bands at 4 k-points): 5 s on 4 vCPUs (AMD EPYC 9R45).", "Our DFT code, r²SCAN DFPT Γ-point phonons, permittivity and Born charges with their ground state (6 atoms, 252 k-points, further k-points of its own for the field's response): 43 s on 4 vCPUs (Intel Xeon 6975P-C).", "Our DFT code, r²SCAN DFPT Γ-point phonons with their ground state (6 atoms, 1,000 k-points): 91 s on 4 vCPUs (Intel Xeon Platinum 8488C).", "pydefect, finite-size charge corrections, 17 runs: 2 to 4 s each on 4 vCPUs, summing to 46 s.", "Its runs, timed or not, include those on the perfect crystal, and any on an element, but not those behind its hull of competing phases."]}}